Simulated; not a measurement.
{"material": "amorphous Zr₅₅Nb₂₅Al₂₀ oxide", "nominal_atomic_percent": {"Al": 6.61, "Nb": 8.26, "O": 66.94, "Zr": 18.18}, "how_its_cells_were_made": "The learned potential PET-MAD-S 1.6 cooled 6 melts of about 99 atoms (starting temperature 3500 to 4300 K) at 78 to 95 K/ps, with its pressure corrected to DFT's, to 45% of their starting temperature, and then to 300 K in a few ps. VASP, in r²SCAN+rVV10 without spin, then relaxed each glass's atoms and volume at 0 K. Springs kept the hot anions from pairing. So fast a quench leaves more disorder than a real glass has, and the composition may really crystallise or unmix.", "cell": "Number 6 of 6. One cell's values scatter about the glass's.", "atoms_in_the_cell": {"Al": 6, "Nb": 8, "O": 65, "Zr": 18}, "structure": {"method": "A learned potential's quench, last relaxed in r²SCAN+rVV10 by our DFT code.", "cubic_cell_side_angstrom": 10.694, "positions_angstrom": {"Al": [[1.62, 7.92, 6.11], [8.45, 7.23, 7.19], [1.55, 2.55, 6.92], [6.61, 9.15, 5.98], [10.48, 10.1, 4.63], [8.21, 9.39, 2.65]], "Nb": [[8.93, 1.09, 0.49], [3.84, 5.56, 1.63], [5.34, 0.46, 3.37], [3.91, 8.4, 4.28], [2.04, 1.51, 3.42], [8.98, 4.89, 10.48], [7.95, 1.61, 5.56], [4.03, 9.79, 7.75]], "O": [[4.8, 6.96, 5.23], [3.2, 3.25, 7.31], [2.01, 6.13, 6.13], [5.57, 9.46, 4.64], [0.56, 1.17, 7.54], [6.09, 1.6, 4.88], [2.34, 10.0, 8.68], [7.15, 0.78, 10.39], [8.07, 2.51, 7.24], [5.64, 3.98, 6.35], [2.5, 6.7, 0.57], [5.81, 8.74, 7.52], [10.48, 5.63, 3.73], [0.31, 9.26, 9.86], [2.12, 5.71, 8.94], [7.17, 8.43, 9.91], [4.28, 0.61, 6.77], [4.0, 8.01, 9.1], [9.09, 0.38, 8.8], [5.32, 6.52, 0.6], [1.03, 3.44, 8.66], [7.08, 6.26, 7.68], [2.27, 1.34, 1.6], [3.2, 8.75, 6.32], [0.42, 9.26, 6.01], [3.43, 4.25, 4.93], [8.58, 2.93, 4.47], [8.95, 8.63, 8.17], [9.25, 4.42, 8.42], [5.18, 10.58, 9.19], [7.83, 4.27, 1.5], [9.78, 6.44, 6.34], [0.04, 1.3, 10.46], [3.6, 10.24, 3.53], [1.93, 8.02, 4.24], [7.25, 0.03, 3.22], [2.23, 1.81, 5.43], [10.07, 6.4, 9.51], [10.3, 4.43, 0.98], [3.72, 4.08, 0.49], [3.99, 7.64, 2.63], [8.39, 6.56, 0.71], [5.5, 2.99, 9.09], [7.97, 5.42, 3.72], [9.57, 8.94, 3.71], [7.83, 7.97, 5.71], [8.66, 2.82, 10.15], [5.2, 5.09, 2.78], [7.25, 10.63, 6.7], [9.45, 0.56, 5.4], [8.87, 9.86, 1.05], [3.16, 1.73, 9.83], [4.02, 1.99, 3.66], [7.02, 5.12, 9.84], [2.32, 5.68, 2.83], [7.5, 7.79, 2.85], [0.9, 0.07, 3.52], [4.67, 5.38, 8.38], [9.12, 1.94, 2.04], [0.89, 3.07, 3.42], [5.2, 0.86, 1.59], [10.63, 7.75, 1.36], [2.29, 9.25, 0.75], [1.02, 7.76, 7.83], [0.58, 3.92, 6.24]], "Zr": [[3.14, 3.93, 9.23], [6.87, 6.0, 2.04], [1.82, 0.35, 10.61], [1.69, 7.78, 2.12], [9.34, 3.95, 2.85], [2.1, 7.83, 9.64], [5.15, 1.52, 10.36], [4.3, 2.45, 5.67], [9.87, 2.4, 8.56], [4.18, 5.48, 6.34], [6.84, 4.16, 8.08], [0.42, 5.49, 7.78], [5.81, 6.95, 9.33], [10.69, 9.87, 7.94], [9.02, 6.98, 4.32], [9.34, 8.1, 10.49], [7.23, 10.12, 8.74], [1.48, 4.76, 4.51]]}}, "density": {"method": "The volume that VASP's r²SCAN+rVV10 gave after the learned potential's quench.", "known_error": "It was 4% from the measured density (root mean square) in 45 oxide glasses and dense films.", "g_per_cm3": 4.87}, "thermal_conductivity": {"method": "Calculated by the harmonic theory of Allen and Feldman, in r²SCAN+rVV10 without spin, by our plane-wave PAW DFT code. That relaxed the cell's atoms again at its volume, to 0.003 eV/Å, and found its force constants by perturbation theory, at 500 eV and Γ. They were interpolated to 4×4×4 wavevectors, with the long-ranged forces of the Born charges. A mode's diffusivity sums its couplings to the others by the heat flux, and we gave that sum's delta function a Gaussian's standard deviation of 1.2 meV, which is four spacings of the lower half of the modes. The modes have Bose–Einstein statistics, and the structure is frozen at every temperature. Anharmonicity, the long free paths of sound waves, any electrons' heat and a film's interfaces are left out.", "known_error": "It usually reads low, and it failed its check on films. For about 55 bulk oxide glasses at room temperature, it gave a median 0.8 of the measured value, and 0.65 to 1.1 for eight in ten. About a quarter of those were measured as diffusivities, which we multiplied by our own heat capacities. For 19 oxide and nitride films the median was 0.8 too, but that range was 0.5 to 1.6, and it predicted the changes between one laboratory's films no better than assuming none. In–Zn and In–Ga–Zn oxides read 0.45 to 0.75, and no oxide of Hf or Zr could be checked. Other temperatures are nearly unchecked, and the cold values can be much lower still, as Si₃N₄'s was at 100 K.", "cautions": ["Some of these results are doubtful; see the notes after them."], "at_300_k_w_per_m_k": 0.987, "along_x_y_and_z_at_300_k_w_per_m_k": [0.951, 0.976, 1.03], "by_temperature_w_per_m_k": {"100 K": 0.468, "150 K": 0.667, "200 K": 0.811, "250 K": 0.914, "300 K": 0.987, "400 K": 1.08, "500 K": 1.13, "600 K": 1.16}, "notes_on_the_results": {"cautions": ["In this cell, some interpolated modes away from Γ are imaginary, and are left out."]}}, "dielectric_response": {"method": "Perturbation theory in r²SCAN+rVV10 by our DFT code, on a shifted 2×2×2 mesh, with the ions' part from the harmonic modes at Γ. One soft mode can dominate that part in a cell.", "known_error": "These weren't themselves checked against measurements. In 356 oxide cells both constants were a median 2% above those of a method in VASP, whose static constant erred by about 25% against measured oxides. That one was 1.6 to 1.8 times too high for five of nine films with much La or Zr, and only 0.4 to 0.6 of the four highest measured constants, those of Nb₂O₅, SrTa₂O₆, LaLuO₃ and a bismuth borate.", "electronic_dielectric_constant": 4.41, "static_dielectric_constant": 20.2, "mean_born_charges_e": {"Al": 3.09, "Nb": 5.84, "O": -2.45, "Zr": 5.24}}, "run_times": ["r²SCAN+rVV10 relaxation, perturbation theory with a field and Allen–Feldman sums in our DFT code (97 atoms): 493 s on 16 vCPUs (AMD EPYC)."]}